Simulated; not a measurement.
{"material": "amorphous Nb₀.₅Ti₀.₅O₁.₃₇N₀.₅₉ on GaN", "family": "amorphous insulators on GaN and silicon carbide", "design": {"channel": "GaN", "host": "Ti", "guest": "Nb", "share": 0.5, "nitrogen": 0.3}, "what": "one periodic stack of amorphous Nb₀.₅Ti₀.₅O₁.₃₇N₀.₅₉ and GaN(0001), with two interfaces", "formula": "Ga120Nb19Ti19H18N145O57", "method": "Quenched from the melt with the learned potential PET-MAD, and partly relaxed in r²SCAN with the channel's inner planes held. The barriers use this stack's line-up, HSE06 edges for the channel, and dielectric-dependent PBE0 edges for the vibrating glass. The channel is two mirrored halves, whose backs are capped with hydrogen and face each other across a gap.", "check_against_measurements": {"summary": "Barriers for holes were compared with 18 photoemission values from three groups, mostly of simple oxides on GaN. A change of insulator within one group's values was 0.63 eV off, against 1.03 eV for predicting no change, but among the metal oxides alone it was hardly better than predicting no change. Barriers for electrons failed the same check (1.6 eV off, no better than no change), and oxynitrides, the interface's own dipole and the other properties are unchecked.", "properties": {"barrier for holes": {"bar": "missed, with an error in a change of 0.63 eV, where 0.5 was allowed and predicting no change gives 1.03", "least_change_taken_as_resolved": "0.65 eV"}}, "failed": {"barrier for electrons": "an error in a change of 1.63 eV, against a bar of 0.50 and 1.60 for predicting no change"}}, "known_limit": "Against 12 measured cases on GaN and SiC, ten of this method's conduction edges were within about 0.8 eV, as often high as low. MgO's was about 3 eV too low, and that of an oxide of Al and Ti 1.5 eV too high. So a change in the barrier for electrons between insulators was no better than predicting none.", "caveats": ["By our own rule, a cell is partly crystallised if its cations' strongest Bragg peak is over half a perfect crystal's. Glassy ones have 0.15 to 0.4 of it, and some lie between.", "The hybrid's gaps of these glasses can miss those of real films by about 2 eV either way. Silica's is 9.9 eV against a measured 8.9 (Afanas'ev and Stesmans, 2000), and MgO's barriers on GaN are 2.3 eV for holes and 0.1 for electrons, against a measured 1.2 and 2.8 (Supardan and colleagues, 2019)."], "against_photoemission": "This very pair wasn't compared. In the check's TiO₂ on GaN, the insulator's conduction edge over the channel's valence edge is 0.53 eV above one group's measured value, and the barrier for holes is 0.34 eV above one group's measured value. Nitrogen moves the valence edge, and this design may miss by another amount.", "quench_ps": 14.4, "partly_crystallised": false, "strongest_bragg_peak_of_the_cations": 0.264, "barriers_ev": {"electrons": 0.168, "holes": -0.266}, "r2scan_gap_at_one_k_point_ev": 2.006, "largest_force_left_ev_angstrom": 0.13, "structure_from_learned_potential": {"lattice_angstrom": [[9.567, 5.524, 0.0], [-9.567, 5.524, 0.0], [0.0, 0.0, 47.326]], "sites_fractional": [["Ga", 0.0011, 0.5019, 0.5925], ["Ga", 0.1676, 0.8352, 0.5935], ["Ga", 0.0019, 0.0037, 0.5921], ["Ga", 0.1677, 0.3382, 0.5907], ["Ga", 0.3344, 0.6709, 0.594], ["Ga", 0.3343, 0.1726, 0.5913], ["Ga", 0.5028, 0.5044, 0.5929], ["Ga", 0.6665, 0.8358, 0.5907], ["Ga", 0.4967, 0.9985, 0.5958], ["Ga", 0.6673, 0.3366, 0.594], ["Ga", 0.8367, 0.669, 0.5918], ["Ga", 0.8344, 0.1692, 0.5918], ["N", 0.1681, 0.67, 0.5796], ["N", 0.3339, 0.003, 0.5804], ["N", 0.1679, 0.1713, 0.5778], ["N", 0.3366, 0.5068, 0.5788], ["N", 0.4981, 0.8368, 0.5793], ["N", 0.5032, 0.3375, 0.5793], ["N", 0.6703, 0.6689, 0.579], ["N", 0.8337, 0.0014, 0.5787], ["N", 0.6629, 0.1661, 0.5813], ["N", 0.8337, 0.4995, 0.5793], ["N", 0.0032, 0.8369, 0.5791], ["N", 0.9996, 0.3365, 0.5782], ["Ga", 0.1673, 0.6672, 0.5383], ["Ga", 0.3337, 0.9999, 0.5385], ["Ga", 0.1668, 0.1672, 0.5373], ["Ga", 0.3342, 0.5016, 0.5379], ["Ga", 0.4989, 0.8338, 0.5382], ["Ga", 0.5008, 0.3342, 0.5381], ["Ga", 0.6671, 0.6665, 0.5378], ["Ga", 0.8337, 0.0002, 0.5377], ["Ga", 0.6653, 0.1661, 0.5389], ["Ga", 0.8333, 0.4994, 0.5381], ["Ga", 0.0009, 0.834, 0.538], ["Ga", 0.0, 0.334, 0.5375], ["N", 0.0, 0.5, 0.5245], ["N", 0.1667, 0.8333, 0.5245], ["N", 0.0, 0.0, 0.5245], ["N", 0.1667, 0.3333, 0.5245], ["N", 0.3333, 0.6667, 0.5245], ["N", 0.3333, 0.1667, 0.5245], ["N", 0.5, 0.5, 0.5245], ["N", 0.6667, 0.8333, 0.5245], ["N", 0.5, 0.0, 0.5245], ["N", 0.6667, 0.3333, 0.5245], ["N", 0.8333, 0.6667, 0.5245], ["N", 0.8333, 0.1667, 0.5245], ["Ga", 0.0, 0.5, 0.4831], ["Ga", 0.1667, 0.8333, 0.4831], ["Ga", 0.0, 0.0, 0.4831], ["Ga", 0.1667, 0.3333, 0.4831], ["Ga", 0.3333, 0.6667, 0.4831], ["Ga", 0.3333, 0.1667, 0.4831], ["Ga", 0.5, 0.5, 0.4831], ["Ga", 0.6667, 0.8333, 0.4831], ["Ga", 0.5, 0.0, 0.4831], ["Ga", 0.6667, 0.3333, 0.4831], ["Ga", 0.8333, 0.6667, 0.4831], ["Ga", 0.8333, 0.1667, 0.4831], ["N", 0.1667, 0.6667, 0.4696], ["N", 0.3333, 1.0, 0.4696], ["N", 0.1667, 0.1667, 0.4696], ["N", 0.3333, 0.5, 0.4696], ["N", 0.5, 0.8333, 0.4696], ["N", 0.5, 0.3333, 0.4696], ["N", 0.6667, 0.6667, 0.4696], ["N", 0.8333, 1.0, 0.4696], ["N", 0.6667, 0.1667, 0.4696], ["N", 0.8333, 0.5, 0.4696], ["N", 0.0, 0.8333, 0.4696], ["N", 1.0, 0.3333, 0.4696], ["Ga", 0.1667, 0.6667, 0.4282], ["Ga", 0.3333, 1.0, 0.4282], ["Ga", 0.1667, 0.1667, 0.4282], ["Ga", 0.3333, 0.5, 0.4282], ["Ga", 0.5, 0.8333, 0.4282], ["Ga", 0.5, 0.3333, 0.4282], ["Ga", 0.6667, 0.6667, 0.4282], ["Ga", 0.8333, 1.0, 0.4282], ["Ga", 0.6667, 0.1667, 0.4282], ["Ga", 0.8333, 0.5, 0.4282], ["Ga", 0.0, 0.8333, 0.4282], ["Ga", 1.0, 0.3333, 0.4282], ["N", 0.0, 0.5, 0.4147], ["N", 0.1667, 0.8333, 0.4147], ["N", 0.0, 0.0, 0.4147], ["N", 0.1667, 0.3333, 0.4147], ["N", 0.3333, 0.6667, 0.4147], ["N", 0.3333, 0.1667, 0.4147], ["N", 0.5, 0.5, 0.4147], ["N", 0.6667, 0.8333, 0.4147], ["N", 0.5, 0.0, 0.4147], ["N", 0.6667, 0.3333, 0.4147], ["N", 0.8333, 0.6667, 0.4147], ["N", 0.8333, 0.1667, 0.4147], ["Ga", 0.0, 0.5, 0.3733], ["Ga", 0.1667, 0.8333, 0.3733], ["Ga", 0.0, 0.0, 0.3733], ["Ga", 0.1667, 0.3333, 0.3733], ["Ga", 0.3333, 0.6667, 0.3733], ["Ga", 0.3333, 0.1667, 0.3733], ["Ga", 0.5, 0.5, 0.3733], ["Ga", 0.6667, 0.8333, 0.3733], ["Ga", 0.5, 0.0, 0.3733], ["Ga", 0.6667, 0.3333, 0.3733], ["Ga", 0.8333, 0.6667, 0.3733], ["Ga", 0.8333, 0.1667, 0.3733], ["N", 0.1667, 0.6667, 0.3598], ["N", 0.3333, 1.0, 0.3598], ["N", 0.1667, 0.1667, 0.3598], ["N", 0.3333, 0.5, 0.3598], ["N", 0.5, 0.8333, 0.3598], ["N", 0.5, 0.3333, 0.3598], ["N", 0.6667, 0.6667, 0.3598], ["N", 0.8333, 1.0, 0.3598], ["N", 0.6667, 0.1667, 0.3598], ["N", 0.8333, 0.5, 0.3598], ["N", 0.0, 0.8333, 0.3598], ["N", 1.0, 0.3333, 0.3598], ["H", 0.3333, 1.0, 0.3383], ["H", 0.1667, 0.1667, 0.3383], ["H", 0.3333, 0.5, 0.3383], ["H", 0.5, 0.8333, 0.3383], ["H", 0.6667, 0.6667, 0.3383], ["H", 0.6667, 0.1667, 0.3383], ["H", 0.8333, 0.5, 0.3383], ["H", 0.0, 0.8333, 0.3383], ["H", 1.0, 0.3333, 0.3383], ["Ga", 0.9975, 0.4994, 0.0072], ["Ga", 0.1633, 0.836, 0.9994], ["Ga", 0.9958, 0.0016, 0.9992], ["Ga", 0.1638, 0.3332, 0.9996], ["Ga", 0.3319, 0.67, 0.9995], ["Ga", 0.3297, 0.1652, 0.0003], ["Ga", 0.4941, 0.4994, 0.0025], ["Ga", 0.6643, 0.8364, 0.0016], ["Ga", 0.4958, 0.9994, 0.999], ["Ga", 0.6616, 0.3308, 0.0015], ["Ga", 0.8301, 0.6684, 0.9995], ["Ga", 0.8277, 0.1659, 0.9987], ["N", 0.1636, 0.6685, 0.0136], ["N", 0.3316, 0.9998, 0.0137], ["N", 0.1628, 0.1667, 0.0141], ["N", 0.3277, 0.5021, 0.0135], ["N", 0.4972, 0.8347, 0.0137], ["N", 0.4966, 0.3338, 0.014], ["N", 0.6636, 0.6667, 0.014], ["N", 0.8308, 0.0019, 0.0136], ["N", 0.6627, 0.164, 0.0141], ["N", 0.8303, 0.5016, 0.0132], ["N", 0.9953, 0.8333, 0.013], ["N", 0.9961, 0.3317, 0.0139], ["Ga", 0.1683, 0.6689, 0.0555], ["Ga", 0.3339, 0.0004, 0.0548], ["Ga", 0.1661, 0.1662, 0.0548], ["Ga", 0.3321, 0.5002, 0.055], ["Ga", 0.4999, 0.8341, 0.0549], ["Ga", 0.4989, 0.3327, 0.0553], ["Ga", 0.6666, 0.667, 0.0552], ["Ga", 0.8337, 0.0005, 0.0548], ["Ga", 0.6662, 0.1652, 0.0549], ["Ga", 0.8314, 0.5004, 0.0557], ["Ga", 0.9997, 0.8339, 0.0545], ["Ga", 0.9995, 0.3309, 0.0556], ["N", 0.0, 0.5, 0.0684], ["N", 0.1667, 0.8333, 0.0684], ["N", 0.0, 0.0, 0.0684], ["N", 0.1667, 0.3333, 0.0684], ["N", 0.3333, 0.6667, 0.0684], ["N", 0.3333, 0.1667, 0.0684], ["N", 0.5, 0.5, 0.0684], ["N", 0.6667, 0.8333, 0.0684], ["N", 0.5, 0.0, 0.0684], ["N", 0.6667, 0.3333, 0.0684], ["N", 0.8333, 0.6667, 0.0684], ["N", 0.8333, 0.1667, 0.0684], ["Ga", 0.0, 0.5, 0.1098], ["Ga", 0.1667, 0.8333, 0.1098], ["Ga", 0.0, 0.0, 0.1098], ["Ga", 0.1667, 0.3333, 0.1098], ["Ga", 0.3333, 0.6667, 0.1098], ["Ga", 0.3333, 0.1667, 0.1098], ["Ga", 0.5, 0.5, 0.1098], ["Ga", 0.6667, 0.8333, 0.1098], ["Ga", 0.5, 0.0, 0.1098], ["Ga", 0.6667, 0.3333, 0.1098], ["Ga", 0.8333, 0.6667, 0.1098], ["Ga", 0.8333, 0.1667, 0.1098], ["N", 0.1667, 0.6667, 0.1233], ["N", 0.3333, 1.0, 0.1233], ["N", 0.1667, 0.1667, 0.1233], ["N", 0.3333, 0.5, 0.1233], ["N", 0.5, 0.8333, 0.1233], ["N", 0.5, 0.3333, 0.1233], ["N", 0.6667, 0.6667, 0.1233], ["N", 0.8333, 1.0, 0.1233], ["N", 0.6667, 0.1667, 0.1233], ["N", 0.8333, 0.5, 0.1233], ["N", 0.0, 0.8333, 0.1233], ["N", 1.0, 0.3333, 0.1233], ["Ga", 0.1667, 0.6667, 0.1646], ["Ga", 0.3333, 1.0, 0.1646], ["Ga", 0.1667, 0.1667, 0.1646], ["Ga", 0.3333, 0.5, 0.1646], ["Ga", 0.5, 0.8333, 0.1646], ["Ga", 0.5, 0.3333, 0.1646], ["Ga", 0.6667, 0.6667, 0.1646], ["Ga", 0.8333, 1.0, 0.1646], ["Ga", 0.6667, 0.1667, 0.1646], ["Ga", 0.8333, 0.5, 0.1646], ["Ga", 0.0, 0.8333, 0.1646], ["Ga", 1.0, 0.3333, 0.1646], ["N", 0.0, 0.5, 0.1782], ["N", 0.1667, 0.8333, 0.1782], ["N", 0.0, 0.0, 0.1782], ["N", 0.1667, 0.3333, 0.1782], ["N", 0.3333, 0.6667, 0.1782], ["N", 0.3333, 0.1667, 0.1782], ["N", 0.5, 0.5, 0.1782], ["N", 0.6667, 0.8333, 0.1782], ["N", 0.5, 0.0, 0.1782], ["N", 0.6667, 0.3333, 0.1782], ["N", 0.8333, 0.6667, 0.1782], ["N", 0.8333, 0.1667, 0.1782], ["Ga", 0.0, 0.5, 0.2195], ["Ga", 0.1667, 0.8333, 0.2195], ["Ga", 0.0, 0.0, 0.2195], ["Ga", 0.1667, 0.3333, 0.2195], ["Ga", 0.3333, 0.6667, 0.2195], ["Ga", 0.3333, 0.1667, 0.2195], ["Ga", 0.5, 0.5, 0.2195], ["Ga", 0.6667, 0.8333, 0.2195], ["Ga", 0.5, 0.0, 0.2195], ["Ga", 0.6667, 0.3333, 0.2195], ["Ga", 0.8333, 0.6667, 0.2195], ["Ga", 0.8333, 0.1667, 0.2195], ["N", 0.1667, 0.6667, 0.233], ["N", 0.3333, 1.0, 0.233], ["N", 0.1667, 0.1667, 0.233], ["N", 0.3333, 0.5, 0.233], ["N", 0.5, 0.8333, 0.233], ["N", 0.5, 0.3333, 0.233], ["N", 0.6667, 0.6667, 0.233], ["N", 0.8333, 1.0, 0.233], ["N", 0.6667, 0.1667, 0.233], ["N", 0.8333, 0.5, 0.233], ["N", 0.0, 0.8333, 0.233], ["N", 1.0, 0.3333, 0.233], ["H", 0.3333, 1.0, 0.2546], ["H", 0.1667, 0.1667, 0.2546], ["H", 0.3333, 0.5, 0.2546], ["H", 0.5, 0.8333, 0.2546], ["H", 0.6667, 0.6667, 0.2546], ["H", 0.6667, 0.1667, 0.2546], ["H", 0.8333, 0.5, 0.2546], ["H", 0.0, 0.8333, 0.2546], ["H", 1.0, 0.3333, 0.2546], ["N", 0.027, 0.029, 0.6314], ["Ti", 0.8555, 0.8709, 0.6906], ["N", 0.2676, 0.4971, 0.8913], ["O", 0.004, 0.1855, 0.7338], ["O", 0.5162, 0.3403, 0.7525], ["O", 0.3085, 0.3589, 0.8101], ["O", 0.6189, 0.6718, 0.9066], ["O", 0.6746, 0.3534, 0.6333], ["N", 0.1732, 0.3563, 0.6308], ["O", 0.3295, 0.1888, 0.6306], ["O", 0.3696, 0.8841, 0.7076], ["N", 0.4216, 0.1588, 0.8676], ["N", 0.9303, 0.4067, 0.7333], ["Nb", 0.9949, 0.1803, 0.9412], ["O", 0.5005, 0.8545, 0.7546], ["Ti", 0.5576, 0.3058, 0.8885], ["O", 0.8733, 0.865, 0.7295], ["O", 0.6322, 0.8138, 0.6288], ["Ti", 0.0766, 0.5952, 0.7167], ["O", 0.0251, 0.5179, 0.6317], ["N", 0.8269, 0.1728, 0.9584], ["Ti", 0.1262, 0.3148, 0.8046], ["O", 0.6607, 0.3121, 0.9633], ["O", 0.796, 0.6555, 0.9602], ["Ti", 0.0008, 0.7016, 0.6552], ["Ti", 0.5424, 0.4801, 0.7248], ["Nb", 0.3428, 0.8512, 0.6638], ["O", 0.7209, 0.5933, 0.7351], ["O", 0.8726, 0.6694, 0.63], ["N", 0.069, 0.4502, 0.7907], ["O", 0.1804, 0.0857, 0.8488], ["Nb", 0.7225, 0.4683, 0.8249], ["Nb", 0.2341, 0.67, 0.8811], ["O", 0.0016, 0.849, 0.6751], ["Nb", 0.4184, 0.7401, 0.7234], ["O", 0.9263, 0.6051, 0.8333], ["O", 0.644, 0.5836, 0.8131], ["Ti", 0.9578, 0.0131, 0.7604], ["O", 0.7208, 0.0759, 0.7237], ["Nb", 0.5318, 0.675, 0.6543], ["N", 0.1574, 0.331, 0.9595], ["Ti", 0.4674, 0.5502, 0.8206], ["O", 0.3861, 0.615, 0.7944], ["Nb", 0.3076, 0.8293, 0.9363], ["O", 0.5029, 0.631, 0.7239], ["O", 0.8529, 0.5442, 0.7752], ["Ti", 0.1856, 0.0486, 0.6526], ["Nb", 0.3139, 0.3109, 0.9392], ["N", 0.994, 0.0115, 0.9587], ["Ti", 0.9032, 0.7219, 0.7501], ["O", 0.6937, 0.4295, 0.8633], ["Ti", 0.8665, 0.3919, 0.7734], ["O", 0.8234, 0.3614, 0.815], ["O", 0.2077, 0.6248, 0.8382], ["Ti", 0.2373, 0.6263, 0.7815], ["O", 0.859, 0.1731, 0.6299], ["O", 0.3342, 0.5066, 0.6725], ["O", 0.793, 0.9899, 0.7732], ["O", 0.5022, 0.0069, 0.9587], ["Nb", 0.6451, 0.6632, 0.9451], ["O", 0.7424, 0.2621, 0.6863], ["O", 0.062, 0.9124, 0.9023], ["O", 0.4677, 0.7823, 0.6803], ["Ti", 0.3244, 0.3601, 0.6497], ["Nb", 0.1424, 0.9969, 0.9387], ["N", 0.6685, 0.1977, 0.7707], ["Nb", 0.2217, 0.9879, 0.8777], ["O", 0.3294, 0.7131, 0.962], ["O", 0.6379, 0.2266, 0.9091], ["N", 0.8816, 0.0462, 0.684], ["N", 0.3142, 0.1706, 0.9606], ["O", 0.281, 0.9849, 0.6779], ["Nb", 0.8901, 0.2463, 0.7106], ["N", 0.5478, 0.2975, 0.8118], ["O", 0.4849, 0.5114, 0.9623], ["Ti", 0.234, 0.9395, 0.7197], ["O", 0.3283, 0.3608, 0.7251], ["Nb", 0.3686, 0.2271, 0.8348], ["O", 0.4902, 0.6673, 0.851], ["N", 0.1884, 0.1929, 0.6735], ["N", 0.4395, 0.414, 0.8546], ["O", 0.3111, 0.0838, 0.8026], ["Ti", 0.197, 0.9231, 0.7817], ["Nb", 0.013, 0.4967, 0.8349], ["O", 0.6876, 0.7222, 0.6779], ["O", 0.8812, 0.5532, 0.6811], ["N", 0.3368, 0.0144, 0.7534], ["Nb", 0.7111, 0.3951, 0.6712], ["O", 0.055, 0.3093, 0.8404], ["Nb", 0.1541, 0.5004, 0.6568], ["O", 0.1487, 0.6892, 0.9143], ["Ti", 0.6587, 0.1738, 0.9445], ["O", 0.4607, 0.9676, 0.6353], ["N", 0.0395, 0.3452, 0.6825], ["O", 0.3152, 0.9965, 0.9147], ["Ti", 0.08, 0.3476, 0.8796], ["O", 0.5657, 0.4057, 0.6905], ["O", 0.654, 0.815, 0.9621], ["N", 0.1619, 0.6631, 0.6791], ["Ti", 0.6634, 0.0276, 0.7584], ["O", 0.398, 0.7921, 0.9009], ["N", 0.4958, 0.5097, 0.6328], ["Ti", 0.1718, 0.2242, 0.7134], ["O", 0.2217, 0.8356, 0.8635], ["O", 0.0603, 0.1553, 0.7871], ["Nb", 0.4545, 0.5447, 0.8818], ["O", 0.3309, 0.6777, 0.6342], ["O", 0.1586, 0.0599, 0.7244], ["Nb", 0.4925, 0.1948, 0.7742], ["O", 0.2127, 0.7722, 0.7908], ["N", 0.1741, 0.1824, 0.9161], ["O", 0.953, 0.2166, 0.9037], ["N", 0.07, 0.7532, 0.7311], ["N", 0.1766, 0.8609, 0.96], ["O", 0.4789, 0.3937, 0.911], ["N", 0.2353, 0.6201, 0.7394], ["Nb", 0.9878, 0.1565, 0.6527], ["N", 0.0022, 0.8772, 0.7758], ["O", 0.1711, 0.8343, 0.634], ["N", 0.0238, 0.4762, 0.8755]]}, "structure_after_r2scan": {"lattice_angstrom": [[9.567, 5.524, 0.0], [-9.567, 5.524, 0.0], [0.0, 0.0, 47.326]], "sites_fractional": [["Ga", 0.0018, 0.4984, 0.5923], ["Ga", 0.1682, 0.8307, 0.5938], ["Ga", 0.0037, 1.0, 0.5925], ["Ga", 0.1687, 0.3341, 0.5911], ["Ga", 0.335, 0.6668, 0.5942], ["Ga", 0.3345, 0.1676, 0.5918], ["Ga", 0.5032, 0.4995, 0.5931], ["Ga", 0.6667, 0.8312, 0.5908], ["Ga", 0.4968, 0.9938, 0.5963], ["Ga", 0.6683, 0.3321, 0.5942], ["Ga", 0.8375, 0.6652, 0.5918], ["Ga", 0.8354, 0.1648, 0.5924], ["N", 0.169, 0.6665, 0.5795], ["N", 0.3346, 0.9987, 0.5806], ["N", 0.1691, 0.1675, 0.578], ["N", 0.3374, 0.5031, 0.579], ["N", 0.4991, 0.8333, 0.5795], ["N", 0.5036, 0.3326, 0.5795], ["N", 0.6707, 0.6649, 0.579], ["N", 0.8348, 0.9973, 0.579], ["N", 0.6639, 0.1617, 0.5815], ["N", 0.8339, 0.4956, 0.5793], ["N", 0.0043, 0.8332, 0.5792], ["N", 0.0002, 0.3326, 0.5785], ["Ga", 0.1674, 0.6669, 0.5384], ["Ga", 0.3337, 0.9995, 0.5388], ["Ga", 0.167, 0.1668, 0.5375], ["Ga", 0.3342, 0.5012, 0.5381], ["Ga", 0.499, 0.8335, 0.5384], ["Ga", 0.5008, 0.3336, 0.5383], ["Ga", 0.6671, 0.666, 0.5379], ["Ga", 0.8339, 0.9998, 0.5379], ["Ga", 0.6654, 0.1655, 0.5391], ["Ga", 0.8332, 0.4989, 0.5381], ["Ga", 0.0011, 0.8337, 0.5381], ["Ga", 0.0001, 0.3335, 0.5377], ["N", 0.0, 0.5, 0.5245], ["N", 0.1667, 0.8333, 0.5245], ["N", 0.0, 0.0, 0.5245], ["N", 0.1667, 0.3333, 0.5245], ["N", 0.3333, 0.6667, 0.5245], ["N", 0.3333, 0.1667, 0.5245], ["N", 0.5, 0.5, 0.5245], ["N", 0.6667, 0.8333, 0.5245], ["N", 0.5, 0.0, 0.5245], ["N", 0.6667, 0.3333, 0.5245], ["N", 0.8333, 0.6667, 0.5245], ["N", 0.8333, 0.1667, 0.5245], ["Ga", 0.0, 0.5, 0.4831], ["Ga", 0.1667, 0.8333, 0.4831], ["Ga", 0.0, 0.0, 0.4831], ["Ga", 0.1667, 0.3333, 0.4831], ["Ga", 0.3333, 0.6667, 0.4831], ["Ga", 0.3333, 0.1667, 0.4831], ["Ga", 0.5, 0.5, 0.4831], ["Ga", 0.6667, 0.8333, 0.4831], ["Ga", 0.5, 0.0, 0.4831], ["Ga", 0.6667, 0.3333, 0.4831], ["Ga", 0.8333, 0.6667, 0.4831], ["Ga", 0.8333, 0.1667, 0.4831], ["N", 0.1667, 0.6667, 0.4696], ["N", 0.3333, 1.0, 0.4696], ["N", 0.1667, 0.1667, 0.4696], ["N", 0.3333, 0.5, 0.4696], ["N", 0.5, 0.8333, 0.4696], ["N", 0.5, 0.3333, 0.4696], ["N", 0.6667, 0.6667, 0.4696], ["N", 0.8333, 1.0, 0.4696], ["N", 0.6667, 0.1667, 0.4696], ["N", 0.8333, 0.5, 0.4696], ["N", 0.0, 0.8333, 0.4696], ["N", 1.0, 0.3333, 0.4696], ["Ga", 0.1667, 0.6667, 0.4282], ["Ga", 0.3333, 1.0, 0.4282], ["Ga", 0.1667, 0.1667, 0.4282], ["Ga", 0.3333, 0.5, 0.4282], ["Ga", 0.5, 0.8333, 0.4282], ["Ga", 0.5, 0.3333, 0.4282], ["Ga", 0.6667, 0.6667, 0.4282], ["Ga", 0.8333, 1.0, 0.4282], ["Ga", 0.6667, 0.1667, 0.4282], ["Ga", 0.8333, 0.5, 0.4282], ["Ga", 0.0, 0.8333, 0.4282], ["Ga", 1.0, 0.3333, 0.4282], ["N", 0.0, 0.5, 0.4147], ["N", 0.1667, 0.8333, 0.4147], ["N", 0.0, 0.0, 0.4147], ["N", 0.1667, 0.3333, 0.4147], ["N", 0.3333, 0.6667, 0.4147], ["N", 0.3333, 0.1667, 0.4147], ["N", 0.5, 0.5, 0.4147], ["N", 0.6667, 0.8333, 0.4147], ["N", 0.5, 0.0, 0.4147], ["N", 0.6667, 0.3333, 0.4147], ["N", 0.8333, 0.6667, 0.4147], ["N", 0.8333, 0.1667, 0.4147], ["Ga", 0.0, 0.5, 0.3733], ["Ga", 0.1667, 0.8333, 0.3733], ["Ga", 0.0, 0.0, 0.3733], ["Ga", 0.1667, 0.3333, 0.3733], ["Ga", 0.3333, 0.6667, 0.3733], ["Ga", 0.3333, 0.1667, 0.3733], ["Ga", 0.5, 0.5, 0.3733], ["Ga", 0.6667, 0.8333, 0.3733], ["Ga", 0.5, 0.0, 0.3733], ["Ga", 0.6667, 0.3333, 0.3733], ["Ga", 0.8333, 0.6667, 0.3733], ["Ga", 0.8333, 0.1667, 0.3733], ["N", 0.1667, 0.6667, 0.3598], ["N", 0.3333, 1.0, 0.3598], ["N", 0.1667, 0.1667, 0.3598], ["N", 0.3333, 0.5, 0.3598], ["N", 0.5, 0.8333, 0.3598], ["N", 0.5, 0.3333, 0.3598], ["N", 0.6667, 0.6667, 0.3598], ["N", 0.8333, 1.0, 0.3598], ["N", 0.6667, 0.1667, 0.3598], ["N", 0.8333, 0.5, 0.3598], ["N", 0.0, 0.8333, 0.3598], ["N", 1.0, 0.3333, 0.3598], ["H", 0.3333, 1.0, 0.3383], ["H", 0.1667, 0.1667, 0.3383], ["H", 0.3333, 0.5, 0.3383], ["H", 0.5, 0.8333, 0.3383], ["H", 0.6667, 0.6667, 0.3383], ["H", 0.6667, 0.1667, 0.3383], ["H", 0.8333, 0.5, 0.3383], ["H", 0.0, 0.8333, 0.3383], ["H", 1.0, 0.3333, 0.3383], ["Ga", 0.9991, 0.5002, 0.0066], ["Ga", 0.1647, 0.8362, 0.9987], ["Ga", 0.9988, 0.0024, 0.9977], ["Ga", 0.1661, 0.3341, 0.999], ["Ga", 0.3335, 0.671, 0.9998], ["Ga", 0.3306, 0.1664, 0.9984], ["Ga", 0.4955, 0.5, 0.0015], ["Ga", 0.6658, 0.8361, 0.0009], ["Ga", 0.4979, 0.9995, 0.9988], ["Ga", 0.6632, 0.3312, 0.001], ["Ga", 0.8321, 0.6687, 0.9996], ["Ga", 0.8302, 0.1663, 0.999], ["N", 0.1649, 0.6692, 0.0136], ["N", 0.3333, 0.0014, 0.0131], ["N", 0.1651, 0.1673, 0.0136], ["N", 0.33, 0.5028, 0.0134], ["N", 0.4998, 0.8356, 0.0137], ["N", 0.4973, 0.3339, 0.0134], ["N", 0.6646, 0.6666, 0.0138], ["N", 0.8332, 0.0014, 0.0132], ["N", 0.6647, 0.1649, 0.014], ["N", 0.8315, 0.5015, 0.0133], ["N", 0.997, 0.8346, 0.0128], ["N", 0.9985, 0.3329, 0.0137], ["Ga", 0.1683, 0.6691, 0.0553], ["Ga", 0.334, 0.001, 0.0542], ["Ga", 0.1664, 0.1662, 0.0543], ["Ga", 0.3324, 0.5002, 0.0547], ["Ga", 0.5005, 0.8345, 0.0547], ["Ga", 0.4986, 0.3325, 0.0547], ["Ga", 0.6665, 0.667, 0.0549], ["Ga", 0.8341, 0.0003, 0.0544], ["Ga", 0.6662, 0.1653, 0.0547], ["Ga", 0.8316, 0.5005, 0.0554], ["Ga", 0.9999, 0.8344, 0.0541], ["Ga", 0.9999, 0.3312, 0.0553], ["N", 0.0, 0.5, 0.0684], ["N", 0.1667, 0.8333, 0.0684], ["N", 0.0, 0.0, 0.0684], ["N", 0.1667, 0.3333, 0.0684], ["N", 0.3333, 0.6667, 0.0684], ["N", 0.3333, 0.1667, 0.0684], ["N", 0.5, 0.5, 0.0684], ["N", 0.6667, 0.8333, 0.0684], ["N", 0.5, 0.0, 0.0684], ["N", 0.6667, 0.3333, 0.0684], ["N", 0.8333, 0.6667, 0.0684], ["N", 0.8333, 0.1667, 0.0684], ["Ga", 0.0, 0.5, 0.1098], ["Ga", 0.1667, 0.8333, 0.1098], ["Ga", 0.0, 0.0, 0.1098], ["Ga", 0.1667, 0.3333, 0.1098], ["Ga", 0.3333, 0.6667, 0.1098], ["Ga", 0.3333, 0.1667, 0.1098], ["Ga", 0.5, 0.5, 0.1098], ["Ga", 0.6667, 0.8333, 0.1098], ["Ga", 0.5, 0.0, 0.1098], ["Ga", 0.6667, 0.3333, 0.1098], ["Ga", 0.8333, 0.6667, 0.1098], ["Ga", 0.8333, 0.1667, 0.1098], ["N", 0.1667, 0.6667, 0.1233], ["N", 0.3333, 1.0, 0.1233], ["N", 0.1667, 0.1667, 0.1233], ["N", 0.3333, 0.5, 0.1233], ["N", 0.5, 0.8333, 0.1233], ["N", 0.5, 0.3333, 0.1233], ["N", 0.6667, 0.6667, 0.1233], ["N", 0.8333, 1.0, 0.1233], ["N", 0.6667, 0.1667, 0.1233], ["N", 0.8333, 0.5, 0.1233], ["N", 0.0, 0.8333, 0.1233], ["N", 1.0, 0.3333, 0.1233], ["Ga", 0.1667, 0.6667, 0.1646], ["Ga", 0.3333, 1.0, 0.1646], ["Ga", 0.1667, 0.1667, 0.1646], ["Ga", 0.3333, 0.5, 0.1646], ["Ga", 0.5, 0.8333, 0.1646], ["Ga", 0.5, 0.3333, 0.1646], ["Ga", 0.6667, 0.6667, 0.1646], ["Ga", 0.8333, 1.0, 0.1646], ["Ga", 0.6667, 0.1667, 0.1646], ["Ga", 0.8333, 0.5, 0.1646], ["Ga", 0.0, 0.8333, 0.1646], ["Ga", 1.0, 0.3333, 0.1646], ["N", 0.0, 0.5, 0.1782], ["N", 0.1667, 0.8333, 0.1782], ["N", 0.0, 0.0, 0.1782], ["N", 0.1667, 0.3333, 0.1782], ["N", 0.3333, 0.6667, 0.1782], ["N", 0.3333, 0.1667, 0.1782], ["N", 0.5, 0.5, 0.1782], ["N", 0.6667, 0.8333, 0.1782], ["N", 0.5, 0.0, 0.1782], ["N", 0.6667, 0.3333, 0.1782], ["N", 0.8333, 0.6667, 0.1782], ["N", 0.8333, 0.1667, 0.1782], ["Ga", 0.0, 0.5, 0.2195], ["Ga", 0.1667, 0.8333, 0.2195], ["Ga", 0.0, 0.0, 0.2195], ["Ga", 0.1667, 0.3333, 0.2195], ["Ga", 0.3333, 0.6667, 0.2195], ["Ga", 0.3333, 0.1667, 0.2195], ["Ga", 0.5, 0.5, 0.2195], ["Ga", 0.6667, 0.8333, 0.2195], ["Ga", 0.5, 0.0, 0.2195], ["Ga", 0.6667, 0.3333, 0.2195], ["Ga", 0.8333, 0.6667, 0.2195], ["Ga", 0.8333, 0.1667, 0.2195], ["N", 0.1667, 0.6667, 0.233], ["N", 0.3333, 1.0, 0.233], ["N", 0.1667, 0.1667, 0.233], ["N", 0.3333, 0.5, 0.233], ["N", 0.5, 0.8333, 0.233], ["N", 0.5, 0.3333, 0.233], ["N", 0.6667, 0.6667, 0.233], ["N", 0.8333, 1.0, 0.233], ["N", 0.6667, 0.1667, 0.233], ["N", 0.8333, 0.5, 0.233], ["N", 0.0, 0.8333, 0.233], ["N", 1.0, 0.3333, 0.233], ["H", 0.3333, 1.0, 0.2546], ["H", 0.1667, 0.1667, 0.2546], ["H", 0.3333, 0.5, 0.2546], ["H", 0.5, 0.8333, 0.2546], ["H", 0.6667, 0.6667, 0.2546], ["H", 0.6667, 0.1667, 0.2546], ["H", 0.8333, 0.5, 0.2546], ["H", 0.0, 0.8333, 0.2546], ["H", 1.0, 0.3333, 0.2546], ["N", 0.03, 0.0173, 0.632], ["Ti", 0.8622, 0.853, 0.6912], ["N", 0.2953, 0.496, 0.8911], ["O", 0.0158, 0.1779, 0.7335], ["O", 0.5278, 0.308, 0.7515], ["O", 0.3283, 0.3365, 0.8089], ["O", 0.638, 0.6721, 0.9061], ["O", 0.6777, 0.338, 0.6336], ["N", 0.1728, 0.3412, 0.631], ["O", 0.3284, 0.175, 0.6313], ["O", 0.37, 0.8628, 0.7082], ["N", 0.4352, 0.1514, 0.8687], ["N", 0.9362, 0.3882, 0.7348], ["Nb", 0.9954, 0.1788, 0.9407], ["O", 0.512, 0.8307, 0.7543], ["Ti", 0.5747, 0.3038, 0.8881], ["O", 0.8797, 0.8363, 0.7301], ["O", 0.6324, 0.7999, 0.6288], ["Ti", 0.0808, 0.5675, 0.7164], ["O", 0.0257, 0.511, 0.6314], ["N", 0.8335, 0.1736, 0.9588], ["Ti", 0.1444, 0.2906, 0.805], ["O", 0.6652, 0.3133, 0.963], ["O", 0.8004, 0.6533, 0.9606], ["Ti", 0.0014, 0.6847, 0.6546], ["Ti", 0.544, 0.4532, 0.7255], ["Nb", 0.3454, 0.8367, 0.6642], ["O", 0.7241, 0.5651, 0.7366], ["O", 0.8753, 0.6622, 0.6296], ["N", 0.0816, 0.4208, 0.792], ["O", 0.1985, 0.0653, 0.8458], ["Nb", 0.7423, 0.4509, 0.8226], ["Nb", 0.2334, 0.6414, 0.8808], ["O", 0.0081, 0.8341, 0.6754], ["Nb", 0.4262, 0.7189, 0.7229], ["O", 0.9455, 0.577, 0.8336], ["O", 0.662, 0.565, 0.8118], ["Ti", 0.9812, 0.9898, 0.7596], ["O", 0.7307, 0.0494, 0.7235], ["Nb", 0.5367, 0.6627, 0.6546], ["N", 0.1612, 0.3287, 0.9591], ["Ti", 0.4854, 0.5318, 0.8195], ["O", 0.392, 0.5877, 0.7937], ["Nb", 0.3167, 0.817, 0.9335], ["O", 0.5079, 0.6072, 0.7227], ["O", 0.8468, 0.5057, 0.7791], ["Ti", 0.1874, 0.0345, 0.6538], ["Nb", 0.3174, 0.3182, 0.9366], ["N", 0.0061, 0.0172, 0.9571], ["Ti", 0.9058, 0.6946, 0.7502], ["O", 0.7077, 0.4186, 0.8619], ["Ti", 0.8697, 0.358, 0.7753], ["O", 0.8384, 0.3304, 0.8167], ["O", 0.2186, 0.6079, 0.8392], ["Ti", 0.244, 0.5968, 0.7802], ["O", 0.8607, 0.1594, 0.6303], ["O", 0.3315, 0.4929, 0.6727], ["O", 0.8136, 0.9679, 0.7721], ["O", 0.5101, 0.0075, 0.9592], ["Nb", 0.6519, 0.662, 0.9447], ["O", 0.7385, 0.2412, 0.6883], ["O", 0.0819, 0.9253, 0.9008], ["O", 0.4731, 0.7685, 0.6804], ["Ti", 0.324, 0.348, 0.6505], ["Nb", 0.1568, 0.9921, 0.9388], ["N", 0.6828, 0.1688, 0.7712], ["Nb", 0.2373, 0.9766, 0.8767], ["O", 0.332, 0.71, 0.9625], ["O", 0.6505, 0.2206, 0.909], ["N", 0.8903, 0.0289, 0.6843], ["N", 0.314, 0.1717, 0.9584], ["O", 0.2834, 0.9701, 0.6793], ["Nb", 0.8927, 0.2293, 0.7115], ["N", 0.5648, 0.278, 0.8109], ["O", 0.4884, 0.5105, 0.9615], ["Ti", 0.2338, 0.9118, 0.7204], ["O", 0.3373, 0.3382, 0.7272], ["Nb", 0.3871, 0.2109, 0.8338], ["O", 0.5172, 0.6571, 0.8487], ["N", 0.1917, 0.18, 0.6749], ["N", 0.4525, 0.4005, 0.8537], ["O", 0.3373, 0.0563, 0.8037], ["Ti", 0.2096, 0.8988, 0.7833], ["Nb", 0.0268, 0.4645, 0.836], ["O", 0.6946, 0.7083, 0.6774], ["O", 0.8796, 0.5338, 0.68], ["N", 0.3391, 0.9879, 0.7534], ["Nb", 0.7107, 0.3736, 0.6717], ["O", 0.084, 0.2878, 0.8424], ["Nb", 0.1525, 0.4882, 0.6567], ["O", 0.1538, 0.6769, 0.9145], ["Ti", 0.6639, 0.1729, 0.9449], ["O", 0.4617, 0.957, 0.6358], ["N", 0.0326, 0.3384, 0.6822], ["O", 0.3263, 0.9879, 0.9153], ["Ti", 0.1078, 0.3194, 0.8818], ["O", 0.5659, 0.3884, 0.6904], ["O", 0.6596, 0.8144, 0.9617], ["N", 0.1653, 0.6503, 0.6784], ["Ti", 0.6796, 0.999, 0.7584], ["O", 0.4046, 0.779, 0.9032], ["N", 0.4949, 0.4955, 0.633], ["Ti", 0.1778, 0.2021, 0.7152], ["O", 0.2358, 0.8202, 0.8647], ["O", 0.0823, 0.134, 0.7864], ["Nb", 0.4791, 0.5394, 0.8804], ["O", 0.3321, 0.6676, 0.6342], ["O", 0.1502, 0.0341, 0.7277], ["Nb", 0.5057, 0.1668, 0.7742], ["O", 0.2188, 0.7421, 0.7897], ["N", 0.188, 0.2144, 0.9099], ["O", 0.9517, 0.2033, 0.9031], ["N", 0.0679, 0.7217, 0.7303], ["N", 0.1675, 0.8533, 0.9594], ["O", 0.4974, 0.3943, 0.9101], ["N", 0.2421, 0.5958, 0.7383], ["Nb", 0.9903, 0.1439, 0.653], ["N", 0.0152, 0.8514, 0.776], ["O", 0.1728, 0.8245, 0.6341], ["N", 0.0481, 0.4561, 0.877]]}, "definitions": "The barrier for holes is the channel's valence edge less the insulator's, and that for electrons is the insulator's conduction edge less the channel's. By our own rule, the glass's valence edge passes over one filled level for every 20 anions, which in oxides usually puts it 0.2 to 0.7 eV under the highest, and with nitrogen can put it further. Its conduction edge passes over up to as many empty levels that are spread over fewer than ten atoms.", "run_times": ["r²SCAN and HSE06 on the channel's crystal (4 atoms): 11 s on 16 vCPUs (Intel Xeon).", "melt, quench and vibrations of the glass with PET-MAD, 6 runs (106 atoms): 2,206 to 2,935 s each on 4 vCPUs (AMD EPYC).", "r²SCAN relaxation of the glass in the DFT code, with no result: 943 s on 16 vCPUs (Intel Xeon).", "r²SCAN relaxation of the glass in the DFT code, 5 runs (106 atoms): 494 to 1,170 s each on 16 vCPUs (Intel Xeon).", "levels of the glass in the DFT code, once with HSE06 and twice with dielectric-dependent PBE0, 5 runs (106 atoms): 465 to 590 s each on 16 vCPUs (Intel Xeon).", "melt and quench of the insulator on the channel with PET-MAD, 10 runs (288 atoms): 866 to 2,618 s each on 16 vCPUs (AMD EPYC, Intel Xeon).", "r²SCAN relaxation of the stack in the DFT code, 10 runs (378 atoms): 513 to 1,168 s each on 16 vCPUs (Intel Xeon)."]}